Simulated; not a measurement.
{"material": "amorphous SiO₂/largely crystalline HfO₂ with an oxide layer of 50% Dy and 50% Nd", "family": "dipole layers between amorphous silica and largely crystalline hafnia", "design": {"dopant": "Dy", "codopant": "Nd", "share": 50}, "added_cations_1e14_per_cm2": {"Dy": 3.63, "Nd": 3.63}, "method": "Learned potentials made this structure. NEP89 quenched the two films, and PET-MAD relaxed them, and then, with every mass set to 25 u, melted the middle of the stack at 5000 K, held it at 3200 K for 4.5 ps, cooled it to 1400 K in 9 ps and then to 100 K, and relaxed it. r²SCAN in our DFT code at 500 eV (PAW, Γ point, dipole correction) then relaxed it for up to 12 steps, towards 0.12 eV/Å. Atoms tagged 0 stayed where the potentials put them, and those tagged 2 moved as one body. The undoped stacks' and crystalline oxides' values were calculated beforehand in our DFT code, with the same PAW files. A threshold shift is the vacuum step of a blank, which is the same stack with a layer of HfO₂, less this stack's. The learned potential is poor for open 4f shells, so it melted Y in place of Dy, and only the DFT relaxation tells the two apart. There Dy is trivalent, with its 4f electrons held in the core, so their levels are left out of the gap. The learned potential is poor for open 4f shells, so it melted La in place of Nd, and only the DFT relaxation tells the two apart. There Nd is trivalent, with its 4f electrons held in the core, so their levels are left out of the gap.", "check_against_measurements": "This method missed its check: for six elements, differences between mean shifts were 0.32 V off, where 0.25 was allowed and predicting no change gives 0.44. That supports a large change's direction, and not its size. The other quantities are unchecked. Measured with Dy alone, in other stacks: about −0.25 V from a 1 nm cap, of which an unknown share reached the interface (Van Elshocht et al., Journal of Vacuum Science and Technology B 27, 209, 2009). No measured shift was compared for Nd.", "limits": "There is no silicon channel, gate metal or fixed charge, and the layer was put at the interface by hand. The potentials have no explicit long-range electrostatics. PET-MAD's energies favour large dipoles more than r²SCAN's do, so it probably exaggerates differences between layers. The slab's free faces can set its gap. The melt's height is fixed by an assumed volume for each oxide, which the added thickness mostly repeats.", "note": "This is one small glass. Its step scatters from glass to glass by 0.6 to 1.2 V, depending on the layer, so only the mean of many is a prediction. A state's shares are as our DFT code divides it among the atoms, and another division would give other shares.", "caution": "Some of these results are doubtful; see the notes after them.", "zero_of_the_shifts": "The blank only adds HfO₂ to HfO₂, which should shift nothing, yet its vacuum step lies 0.26 ± 0.05 V from that of the stack with no layer, for an unknown cause. So the zero of these shifts is unsure by about that much, and those from the blank were mostly more negative than the measured ones.", "threshold_shift_of_all_cells_V": {"mean": -0.592, "standard_error": 0.069, "cells": 128, "mean_from_the_stack_with_no_layer": -0.327}, "r2SCAN": {"vacuum_step_hafnia_less_silica_eV": -1.026, "slab_gap_eV": 3.846, "highest_filled_state_shares": {"O": 0.96, "Si": 0.02, "Hf": 0.0, "Nd": 0.01, "Dy": 0.01}, "lowest_empty_state_shares": {"O": 0.55, "Si": 0.02, "Hf": 0.09, "Nd": 0.2, "Dy": 0.14}, "threshold_shift_V": 0.019, "largest_force_left_eV_per_angstrom": 0.12, "dopants": {"Dy": {"effective_coordination_number": 5.38, "oxygen_bond_angstrom": 2.313, "share_of_its_oxygens_on_Si": 0.5, "share_of_its_oxygens_on_Hf": 0.67}, "Nd": {"effective_coordination_number": 5.82, "oxygen_bond_angstrom": 2.421, "share_of_its_oxygens_on_Si": 0.33, "share_of_its_oxygens_on_Hf": 0.79}}, "Si_O_Si_bridges": 40, "oxygens_on_one_Si": 16, "O_O_bonds": 0}, "structure_from_the_learned_potentials": {"cell_angstrom": [10.5, 10.5, 29.0], "elements": "O Si O Si O O O O O O Si O Si O O O O Si O Si O O O Si O O Si O O O O Si Si Si O O Si O Si O O O O O O O Si Si Si O Si O Si Si O Si O O O O Si O Si Si O O O O O O Si O O Hf O O Hf Hf Hf Hf O Hf O O Hf O Hf Hf Hf Hf O Hf O O O Hf O O Hf Hf O O O O O O O O O O O Hf Hf O O O O O Hf O Hf Hf O Hf Hf O O O Hf O O O O O O O Hf O O O O O O O O Nd O O O O O Dy Nd Nd O Dy O Nd Dy O O O O Dy", "tags": "01110011101001001010010001100110000011100011000111010000011110111111101121121222211212222111122112211222212212121121222121121112222112111112121111111111111111111111", "positions_angstrom": [[3.092, 1.121, 7.469], [2.808, 9.289, 10.369], [5.406, 5.7, 9.693], [6.486, 10.068, 10.679], [2.183, 6.984, 5.678], [3.866, 6.94, 7.719], [1.648, 1.904, 9.768], [0.311, 6.073, 10.436], [1.391, 3.856, 11.509], [9.058, 6.115, 8.387], [5.051, 1.952, 11.184], [5.565, 9.463, 7.311], [1.804, 0.98, 8.435], [0.003, 4.23, 8.728], [3.583, 2.873, 5.655], [0.832, 9.074, 6.317], [7.942, 4.527, 9.971], [8.568, 6.41, 6.877], [2.157, 9.97, 9.04], [7.041, 9.083, 7.872], [3.903, 4.361, 7.952], [1.523, 8.519, 11.082], [1.005, 6.893, 7.99], [4.42, 4.039, 6.438], [9.868, 6.897, 5.988], [6.429, 5.269, 12.058], [8.711, 1.817, 11.463], [9.535, 0.22, 5.308], [8.294, 2.97, 7.938], [3.514, 5.726, 15.607], [5.349, 0.645, 10.231], [8.001, 0.454, 5.841], [0.483, 0.132, 6.043], [3.167, 1.306, 5.864], [6.786, 10.088, 5.103], [8.024, 4.979, 6.254], [1.628, 5.406, 11.119], [5.796, 3.175, 10.451], [2.683, 4.7, 16.658], [7.524, 7.674, 7.119], [7.779, 2.079, 5.663], [0.487, 0.898, 7.49], [6.973, 9.064, 9.491], [5.814, 6.4, 16.712], [7.997, 10.326, 7.37], [5.934, 3.531, 6.645], [3.774, 6.914, 6.074], [9.054, 3.599, 9.203], [1.939, 2.312, 11.34], [7.893, 2.919, 12.289], [7.532, 3.424, 6.586], [10.389, 7.049, 15.995], [3.947, 5.738, 8.825], [5.308, 9.598, 5.714], [4.627, 8.132, 5.363], [0.841, 7.464, 6.466], [4.285, 0.281, 5.296], [9.482, 2.387, 10.202], [7.712, 0.584, 11.072], [1.468, 1.435, 12.673], [5.159, 5.72, 15.395], [4.343, 5.45, 5.61], [0.069, 5.873, 8.863], [6.42, 4.662, 10.544], [1.534, 3.963, 15.822], [5.705, 4.165, 15.194], [2.825, 5.576, 10.007], [4.008, 8.194, 10.36], [3.632, 1.784, 15.685], [1.712, 0.873, 5.232], [1.763, 7.968, 12.569], [3.553, 2.494, 11.47], [3.728, 3.138, 21.89], [0.162, 0.146, 14.024], [2.309, 4.788, 20.219], [8.929, 8.384, 23.844], [7.103, 9.907, 19.201], [10.226, 3.133, 23.473], [2.314, 8.385, 22.372], [4.978, 3.133, 23.474], [6.449, 10.133, 22.082], [1.892, 1.392, 16.634], [5.156, 9.304, 19.481], [8.978, 6.632, 21.887], [3.345, 10.332, 19.449], [8.929, 1.386, 23.844], [10.226, 6.632, 23.472], [10.227, 10.132, 23.473], [7.563, 1.383, 22.369], [8.6, 1.277, 16.458], [8.546, 6.24, 17.786], [5.137, 7.632, 18.175], [4.438, 6.2, 19.335], [8.978, 10.132, 21.887], [3.68, 8.386, 23.848], [7.335, 4.153, 13.891], [0.054, 1.411, 15.706], [3.679, 4.89, 23.849], [2.313, 4.886, 22.373], [9.015, 6.362, 19.67], [5.642, 6.642, 14.173], [0.87, 4.884, 23.895], [3.679, 1.386, 23.847], [8.929, 4.885, 23.845], [1.201, 6.635, 22.084], [3.864, 3.968, 17.525], [8.98, 3.134, 21.886], [6.122, 8.382, 23.893], [7.386, 1.255, 20.183], [6.451, 3.133, 22.084], [9.989, 4.504, 19.414], [4.977, 10.132, 23.474], [5.184, 2.31, 16.932], [1.776, 10.403, 18.05], [6.122, 1.383, 23.895], [6.229, 9.243, 12.076], [1.2, 3.134, 22.085], [1.2, 10.135, 22.084], [7.564, 4.883, 22.369], [8.83, 10.125, 14.901], [2.313, 1.385, 22.373], [2.258, 6.735, 19.378], [2.337, 8.615, 20.243], [7.563, 8.384, 22.37], [8.199, 3.037, 19.452], [4.265, 1.179, 18.289], [2.226, 1.345, 20.308], [3.728, 10.135, 21.889], [4.977, 6.633, 23.473], [6.45, 6.633, 22.082], [3.729, 6.636, 21.889], [7.99, 8.378, 20.125], [1.454, 2.75, 18.023], [0.871, 8.384, 23.897], [8.524, 5.267, 14.918], [8.746, 10.488, 18.053], [0.943, 3.097, 19.816], [8.794, 2.985, 17.497], [7.541, 4.86, 20.247], [0.871, 1.383, 23.897], [1.882, 10.268, 15.154], [6.122, 4.882, 23.895], [3.264, 8.054, 17.799], [6.781, 8.712, 17.57], [1.861, 6.306, 12.461], [8.103, 7.543, 15.931], [1.83, 5.769, 17.595], [9.45, 0.975, 12.643], [0.276, 7.288, 19.392], [7.986, 2.467, 14.778], [3.206, 10.419, 11.444], [7.356, 0.745, 13.597], [3.545, 0.384, 13.527], [1.872, 7.868, 15.798], [3.207, 8.279, 13.319], [4.672, 4.111, 19.708], [6.556, 1.007, 16.272], [10.48, 10.021, 19.745], [10.074, 4.855, 16.692], [5.525, 1.57, 12.715], [6.246, 3.136, 18.548], [0.62, 8.646, 13.531], [9.964, 1.796, 19.831], [5.058, 7.339, 12.084]]}, "structure_after_r2SCAN": {"cell_angstrom": [10.5, 10.5, 29.0], "elements": "O Si O Si O O O O O O Si O Si O O O O Si O Si O O O Si O O Si O O O O Si Si Si O O Si O Si O O O O O O O Si Si Si O Si O Si Si O Si O O O O Si O Si Si O O O O O O Si O O Hf O O Hf Hf Hf Hf O Hf O O Hf O Hf Hf Hf Hf O Hf O O O Hf O O Hf Hf O O O O O O O O O O O Hf Hf O O O O O Hf O Hf Hf O Hf Hf O O O Hf O O O O O O O Hf O O O O O O O O Nd O O O O O Dy Nd Nd O Dy O Nd Dy O O O O Dy", "tags": "01110011101001001010010001100110000011100011000111010000011110111111101121121222211212222111122112211222212212121121222121121112222112111112121111111111111111111111", "positions_angstrom": [[3.092, 1.121, 7.469], [2.869, 9.297, 10.221], [5.438, 5.732, 9.638], [6.499, 10.101, 10.609], [2.183, 6.984, 5.678], [3.866, 6.94, 7.719], [1.653, 1.906, 9.743], [0.305, 6.028, 10.425], [1.417, 3.848, 11.489], [9.058, 6.115, 8.387], [5.089, 1.991, 11.051], [5.565, 9.463, 7.311], [1.804, 0.98, 8.435], [0.039, 4.243, 8.644], [3.583, 2.873, 5.655], [0.832, 9.074, 6.317], [8.008, 4.542, 9.93], [8.568, 6.41, 6.877], [2.128, 9.941, 8.932], [7.041, 9.083, 7.872], [3.903, 4.361, 7.952], [1.648, 8.394, 10.873], [1.005, 6.893, 7.99], [4.42, 4.039, 6.438], [9.868, 6.897, 5.988], [6.476, 5.28, 11.944], [8.761, 1.791, 11.329], [9.535, 0.22, 5.308], [8.294, 2.97, 7.938], [3.679, 5.937, 15.256], [5.387, 0.676, 10.108], [8.001, 0.454, 5.841], [0.483, 0.132, 6.043], [3.167, 1.306, 5.864], [6.786, 10.088, 5.103], [8.024, 4.979, 6.254], [1.637, 5.395, 11.113], [5.831, 3.2, 10.294], [2.755, 4.903, 16.234], [7.524, 7.674, 7.119], [7.779, 2.079, 5.663], [0.487, 0.898, 7.49], [6.981, 9.022, 9.484], [5.95, 6.503, 16.493], [7.997, 10.326, 7.37], [5.934, 3.531, 6.645], [3.774, 6.914, 6.074], [9.107, 3.605, 9.153], [2.005, 2.321, 11.291], [7.898, 2.895, 12.099], [7.532, 3.424, 6.586], [10.432, 7.234, 15.671], [3.947, 5.738, 8.825], [5.308, 9.598, 5.714], [4.627, 8.132, 5.363], [0.841, 7.464, 6.466], [4.285, 0.281, 5.296], [9.569, 2.38, 10.104], [7.768, 0.566, 10.934], [1.579, 1.448, 12.632], [5.327, 5.885, 15.146], [4.343, 5.45, 5.61], [0.073, 5.874, 8.847], [6.468, 4.668, 10.437], [1.573, 4.377, 15.312], [5.82, 4.305, 14.929], [2.855, 5.604, 10.025], [4.136, 8.287, 10.206], [3.713, 1.957, 15.196], [1.712, 0.873, 5.232], [1.857, 7.969, 12.392], [3.606, 2.563, 11.32], [3.777, 3.371, 21.456], [0.273, 0.197, 13.866], [2.375, 4.998, 19.781], [8.977, 8.617, 23.411], [7.18, 10.108, 18.779], [10.274, 3.366, 23.039], [2.363, 8.619, 21.938], [5.026, 3.367, 23.04], [6.498, 10.367, 21.648], [2.144, 1.407, 16.404], [5.22, 9.56, 19.063], [9.026, 6.866, 21.453], [3.388, 10.515, 19.112], [8.977, 1.619, 23.41], [10.274, 6.866, 23.038], [10.275, 10.366, 23.04], [7.611, 1.617, 21.935], [8.78, 1.444, 16.18], [8.604, 6.457, 17.405], [5.201, 7.864, 17.79], [4.49, 6.437, 18.948], [9.026, 10.366, 21.453], [3.728, 8.62, 23.414], [7.464, 4.244, 13.651], [0.21, 1.464, 15.486], [3.728, 5.123, 23.415], [2.362, 5.12, 21.939], [9.095, 6.564, 19.251], [5.886, 6.858, 13.989], [0.918, 5.117, 23.461], [3.728, 1.62, 23.413], [8.978, 5.118, 23.411], [1.249, 6.869, 21.65], [3.899, 4.116, 17.109], [9.028, 3.367, 21.452], [6.171, 8.616, 23.459], [7.449, 1.465, 19.765], [6.499, 3.366, 21.65], [10.063, 4.716, 19.005], [5.025, 10.366, 23.04], [5.245, 2.484, 16.471], [1.738, 10.521, 17.842], [6.17, 1.616, 23.461], [6.213, 9.338, 12.031], [1.248, 3.367, 21.651], [1.249, 10.369, 21.651], [7.612, 5.117, 21.935], [8.911, 10.168, 14.714], [2.361, 1.618, 21.939], [2.328, 6.942, 18.973], [2.408, 8.821, 19.843], [7.611, 8.617, 21.936], [8.28, 3.24, 19.083], [4.071, 1.271, 17.64], [2.385, 1.647, 19.877], [3.777, 10.368, 21.455], [5.025, 6.866, 23.039], [6.498, 6.866, 21.648], [3.777, 6.87, 21.455], [8.051, 8.586, 19.704], [1.472, 2.961, 17.495], [0.92, 8.617, 23.463], [8.621, 5.431, 14.605], [8.871, 10.639, 17.741], [1.032, 3.29, 19.328], [8.86, 3.171, 17.162], [7.576, 5.07, 19.813], [0.92, 1.616, 23.463], [2.046, 10.275, 15.0], [6.17, 5.116, 23.461], [3.342, 8.277, 17.377], [6.833, 8.943, 17.136], [1.861, 6.314, 12.44], [8.187, 7.704, 15.562], [1.948, 5.987, 17.204], [9.532, 0.996, 12.497], [0.344, 7.523, 18.987], [8.187, 2.601, 14.536], [3.162, 10.476, 11.263], [7.392, 0.824, 13.499], [3.642, 0.345, 13.353], [1.985, 7.897, 15.442], [3.316, 8.288, 13.115], [4.738, 4.343, 19.291], [6.655, 1.172, 15.868], [10.511, 10.153, 19.37], [10.163, 5.062, 16.289], [5.545, 1.592, 12.576], [6.231, 3.231, 18.148], [0.755, 8.727, 13.319], [10.068, 1.995, 19.45], [5.176, 7.381, 11.896]]}, "notes_on_the_results": {"known_limit": "Where our DFT code holds a lanthanide's 4f shell in the core, it uses pslibrary's PAW files with an added f projector. That projector was set by agreement with VASP, so a repeat in VASP isn't wholly independent. "}, "run_times": ["melt and quench of 2 cells with the learned potential PET-MAD, 64 runs (164 atoms): 3,372 to 6,911 s each on 4 vCPUs (AMD EPYC).", "r²SCAN relaxation in our DFT code, 128 runs (164 atoms): 130 to 1,704 s each on 16 vCPUs (AMD EPYC, Intel Xeon).", "HSE06 single point in our DFT code, 4 runs (164 atoms): 450 to 790 s each on 16 vCPUs (AMD EPYC)."]}